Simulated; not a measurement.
{"title": "Diffusion of Ta through V₂N, by V vacancies", "series": ["Guests in V₂N, on the V site", "Ta in conducting nitrides, on a metal's site"], "method": "Plane-wave PAW DFT in our DFT code, in a neutral periodic cell of the ideal crystal, of fixed size, at 0 K, with no zero-point energy or spin–orbit coupling. The learned potential PET-MAD-S 1.6 proposed starting structures, and gives none of the values. r²SCAN relaxed them with quicker settings: a 2×2×2 k-mesh, a smearing of 0.2 eV, coarser grids, larger cores for a host's late metals, and plane waves that fade out around 390 eV. r²SCAN's energies are single points at those structures, on a 6×6×6 mesh (interpolated from a coarser one) with that cutoff at 510 eV and a search for lower electronic and magnetic states, and are extrapolated from a smearing of 0.1 eV to none. PBEsol, RPBE and optB86b-vdW gave single points on the coarse mesh, with spin only where r²SCAN has moments and with those structures stretched to each one's own lattice, and take r²SCAN's correction for the mesh. Tantalum has 13 valence electrons.", "search": "The potential found 29 forms and tried 112 paths between them. r²SCAN then made 17 relaxations, screened the saddles that could matter by single points, and made 8 climbing-image elastic bands, from bent starts. No saddle's vibrations were calculated. The search allows one vacancy, within 5.0 Å of the guest, and at most one host atom on a wrong site, so it leaves out clusters of vacancies. This is diffusion through the perfect lattice, while in a real film grain boundaries are often much faster.", "definitions": "The migration barrier is the highest saddle of the lowest path found on which the guest can travel without end, over the defect's lowest form. The pair has to travel as a whole, so the vacancy must also get round the guest, or leave it and come back. A binding energy is positive where the two attract. The activation energies are the highest saddle over the lone guest on its site, with and without the cost of making the vacancy, and hold at low temperature while few guests are paired. But where a vacancy costs less than the binding energy, most guests on these sites are paired in equilibrium, so the one with equilibrium vacancies counts from the pair, and equals the migration barrier. Clusters aren't allowed for. A guest that prefers another sort of site has to pay that difference too. A removed host atom goes to a reservoir at either of two limits. Each is where the host meets that pure element (body-centred cubic V; N₂ gas) or, if that comes first, where the other element's vacancies cost nothing. Each method has its own limits, which are named as in r²SCAN. These are outer bounds, which ignore antisites, the host's other compounds and any that the guest would form. A relaxation volume is by how much the defect would swell the crystal at a fixed shape (which the bulk modulus also assumes), and directions are on the conventional cell's three axes.", "known_errors": "Against measurements, the main method's activation energies with equilibrium vacancies, taken at a pure element's chemical potential or midway between the two and not at these records' narrower limits, were 51% off on average (2.25 eV, and at worst 101% too high, for Mo in MoSi₂) for 10 cases in TiC, ZrC, NbC, NiAl, MoSi₂, TiSi₂, CoSi₂ and TiN, and 9 were too high. That misses our mark for the values. The other functionals erred alike. The cell's size and the search's limits explain a part. The rest, which wasn't tested, is probably that real samples are off stoichiometry, and diffuse by clusters of defects or along boundaries. So diffusion in a real film may be many decades faster. The barrier wasn't checked apart from the other terms. In tests, a final mesh 1.6 times as dense moved 9 barriers by 0.01 eV on average (0.4% of their size, and 0.03 eV at most), and 21 vacancies' formation energies by 0.03 eV on average (1.4% of their size, and 0.13 eV at most). Cells of twice the size moved 14 barriers by 0.09 eV on average (3.0% of their size, and 0.39 eV at most), and 12 vacancies' formation energies by 0.07 eV on average (2.3% of their size, and 0.29 eV at most). VASP in our DFT code's place moved 7 barriers by 0.01 eV on average (0.3% of their size, and 0.02 eV at most), and 4 vacancies' formation energies by 0.01 eV on average (0.3% of their size, and 0.02 eV at most). The search can miss a lower path or form. Of 53 routes that a test searched again, twice as hard and with other potentials, 4 ended with a saddle or a resting form over 0.1 eV lower, and 2 with one that much higher, by up to 23% of the barrier. Binding energies are less sure in proportion. The denser mesh moved 7 of them by 0.03 eV on average (9% of their size, and 0.06 eV at most), and the larger cells moved 10 by 0.04 eV (10%, and 0.14 eV at most).", "host": {"name": "V₂N", "structure": "ε-Fe₂N type, a hexagonal metal with half its octahedral holes filled", "space_group": "P-31m (162)", "r²SCAN lattice constants, Å": [4.876, 4.876, 4.515], "r²SCAN bulk modulus, GPa": 287, "supercell": "108 sites, at least 10.75 Å from their images", "formation energy, eV per atom": {"r²SCAN": -1.1, "PBEsol": -1.12, "RPBE": -0.85, "optB86b-vdW": -1.1}, "r²SCAN mean Bader charges, e": {"V": 0.89, "N": -1.79}, "r²SCAN chemical potentials, in eV from the pure elements'": {"V-rich": {"V": 0.0, "N": -3.29}, "N-rich": {"V": -1.64, "N": 0.0}}}, "values": {"migration barrier, eV": {"r²SCAN": 2.78, "PBEsol": 2.88, "RPBE": 2.67, "optB86b-vdW": 2.76}, "vacancy's formation energy, eV": {"against pure V": {"r²SCAN": 2.77, "PBEsol": 3.0, "RPBE": 2.48, "optB86b-vdW": 2.88}, "V-rich": {"r²SCAN": 2.77, "PBEsol": 3.0, "RPBE": 2.48, "optB86b-vdW": 2.88}, "N-rich": {"r²SCAN": 1.13, "PBEsol": 1.31, "RPBE": 1.21, "optB86b-vdW": 1.23}}, "activation energy with equilibrium vacancies, eV": {"V-rich": {"r²SCAN": 5.33, "PBEsol": 5.67, "RPBE": 4.96, "optB86b-vdW": 5.42}, "N-rich": {"r²SCAN": 3.68, "PBEsol": 3.98, "RPBE": 3.69, "optB86b-vdW": 3.78}}, "binding energy of the lowest pair, eV": {"r²SCAN": 0.22, "PBEsol": 0.21, "RPBE": 0.19, "optB86b-vdW": 0.21}, "activation energy at a fixed concentration of vacancies, eV": {"r²SCAN": 2.56, "PBEsol": 2.67, "RPBE": 2.48, "optB86b-vdW": 2.55}, "r²SCAN binding energy of a pair 4.51 Å apart, partly with the quicker settings, eV": -0.02, "the path's highest hop that moves the guest": {"in which": "the guest moves 2.8 Å", "its top over the lowest pair, eV": {"r²SCAN": 2.7, "PBEsol": 2.56, "RPBE": 2.67, "optB86b-vdW": 2.48}}, "directions": "That barrier is for travel within the (0 0 1) plane or any equivalent. A vacancy that goes further than 5.0 Å from the guest wasn't tried, and might open more directions at that barrier.", "migration barrier in all three dimensions (an upper bound), eV": {"r²SCAN": 2.94, "PBEsol": 2.95, "RPBE": 2.84, "optB86b-vdW": 2.8}, "agreement": "r²SCAN, PBEsol, RPBE and optB86b-vdW put the migration barrier from 2.67 to 2.88 eV, a spread of 8% of r²SCAN's value."}, "rates": {"about": "Each is log₁₀ of a rate in s⁻¹, as ν exp(−E/kT) with that functional's energy. ν is 5.7 THz, the frequency in a sine-shaped well of the limiting hop's r²SCAN height, length and mass. That leaves out the entropy and the number of equivalent hops, which can add two or more decades, and an error of 0.1 eV is 0.75 decades at 400 °C.", "one pair's passages over the highest saddle": {"100 °C": {"r²SCAN": -24.8, "PBEsol": -26.2, "RPBE": -23.2, "optB86b-vdW": -24.5}, "400 °C": {"r²SCAN": -8.1, "PBEsol": -8.8, "RPBE": -7.2, "optB86b-vdW": -7.9}, "800 °C": {"r²SCAN": -0.3, "PBEsol": -0.8, "RPBE": 0.2, "optB86b-vdW": -0.2}}}, "the lowest form, in r²SCAN": {"form": "The guest is on a site of V, 0.11 Å from its centre. Empty site: V (2.6 Å from the guest).", "guest's nearest atoms' distances, Å": {"N": [2.02, 2.08, 2.1]}, "guest's Bader charge, e": 0.94, "guest's Bader volume, Å³": 15.4, "guest's moment, μB": 0.0, "relaxation volume, Å³": 1.7, "atoms around the guest (x y z from it, Å)": "N -0.89 1.45 1.09; N 1.63 -0.05 -1.30; N -0.86 -1.45 -1.25; V 0.77 -1.44 2.15; V -1.70 -0.01 2.15; V -0.01 2.81 -0.03; V 2.43 -1.45 -0.09; V 2.47 1.40 -0.23; V -2.49 -1.42 -0.11; V -0.06 -2.87 -0.09; V 0.77 -1.43 -2.41; V 0.80 1.39 -2.42; V -2.56 1.39 -0.09; V -1.69 -0.05 -2.39; N 1.59 -2.87 1.02; N 1.58 2.80 -1.26"}, "the highest saddle, in r²SCAN": {"on a hop in which": "an atom of V moves 2.73 Å", "that atom's nearest atoms' distances, Å": {"N": [1.9, 2.1, 2.43], "V": [2.3, 2.45]}, "guest's nearest atoms' distances, Å": {"N": [2.05, 2.07, 2.07]}, "guest's Bader charge, e": 0.9, "guest's Bader volume, Å³": 15.3, "guest's moment, μB": 0.02, "relaxation volume, Å³": 4.7, "atoms around the guest (x y z from it, Å)": "N -0.87 1.42 1.19; N 1.66 -0.02 -1.24; N -0.86 -1.47 -1.18; V 2.46 1.35 0.04; V 0.82 1.41 -2.31; V -0.03 -2.82 0.08; V 0.01 2.82 0.03; V 0.77 1.42 2.33; V -1.66 -0.07 2.30; V 0.76 -1.42 -2.35; V 2.38 -1.56 -0.23; V -1.69 -0.04 -2.31; V -2.49 -1.42 -0.02; V -2.52 1.38 0.03; V 2.02 -0.86 1.93; N 1.63 2.79 -1.12; N 1.65 -2.78 1.15"}, "path": {"about": "Energies here are r²SCAN's with the quicker settings, over form A, which is the lowest with the final ones. These hops can be repeated without end, and each round advances the guest by 2.44 Å along [1 1 0] on average.", "forms": {"A": {"energy, eV": 0.0, "form": "The guest is on a site of V, 0.11 Å from its centre. Empty site: V (2.6 Å from the guest)."}, "B": {"energy, eV": 0.22, "form": "The guest is on a site of V, 0.03 Å from its centre. Empty site: V (3.9 Å from the guest)."}, "C": {"energy, eV": 0.35, "form": "The guest is on a site of V, 0.04 Å from its centre. Empty site: V (2.8 Å from the guest)."}}, "hops": [{"from": "A", "to": "B", "in which": "an atom of V moves 2.76 Å", "top, eV": 2.52}, {"from": "B", "to": "C", "in which": "an atom of V moves 2.73 Å", "top, eV": 2.79}, {"from": "C", "to": "C", "in which": "the guest moves 2.8 Å", "top, eV": 2.67}, {"from": "C", "to": "B", "in which": "an atom of V moves 2.73 Å", "top, eV": 2.79}, {"from": "B", "to": "A", "in which": "an atom of V moves 2.76 Å", "top, eV": 2.52}, {"from": "A", "to": "A", "in which": "the guest moves 2.53 Å", "top, eV": 2.58}]}, "run_times": ["r²SCAN relaxation of the perfect supercell, in our DFT code (108 atoms): 55 s on 16 vCPUs (AMD EPYC).", "r²SCAN single points at the full cutoff, on the fine mesh with a search for lower electronic states, and on the coarse mesh, in our DFT code, 2 runs (107 to 108 atoms): 657 to 684 s each on 16 vCPUs (AMD EPYC).", "single points in PBEsol, RPBE, optB86b-vdW, in our DFT code, 2 runs (107 to 108 atoms): 103 to 105 s each on 8 vCPUs (AMD EPYC).", "relaxations of a reference crystal or molecule in each functional, in our DFT code, 8 runs (1 to 9 atoms): 5 to 49 s each on 8 vCPUs (AMD EPYC).", "a search for forms and paths with the learned potential PET-MAD-S 1.6, which only proposes structures (107 atoms): 908 s on 8 vCPUs (Intel Xeon).", "a stretch of the search for the lowest path, which is many r²SCAN relaxations and elastic bands, in our DFT code (107 atoms): 410 s on one H100.", "r²SCAN single points at the full cutoff, on the fine mesh with a search for lower electronic states, and on the coarse mesh, in our DFT code, 8 runs (107 to 108 atoms): 27 to 39 s each on one H100.", "single points in PBEsol, RPBE, optB86b-vdW, in our DFT code, 2 runs (107 to 108 atoms): 10 to 58 s each on one H100.", "a search for single sites' forms with the learned potential PET-MAD-S 1.6, which only proposes structures, 2 runs (107 to 108 atoms): 60 to 533 s each on 4 vCPUs (AMD EPYC, Intel Xeon).", "r²SCAN relaxations of one site, in our DFT code, 2 runs (107 to 108 atoms): 243 to 436 s each on 8 vCPUs (AMD EPYC, Intel Xeon 6975P-C)."]}